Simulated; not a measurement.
{"film": "porous organosilicate glass (SiCOH) with two methyl groups to three Si", "gas": "He", "method": "Plane-wave PAW DFT in VASP 6.6.1, at Γ, in fixed periodic cells with one neutral molecule or atom of the gas. The learned potential PET-MAD-S 1.6, with D3, proposed the sites and paths, and chose the optimiser's steps. Any structure here was then relaxed on r²SCAN+rVV10's own forces, with a cutoff of 400 eV and VASP's standard PAW datasets for most non-metals. Those settings also gave the vibrations, and leave multiple bonds such as N₂'s about 1% too long. Energies are single points at those structures, with more accurate datasets and a cutoff of 600 eV, in r²SCAN+rVV10, rev-vdW-DF2, PBE0-D3(BJ) and r²SCAN. The last lacks long-range dispersion, and any of them may prefer another site or path than the first's. Spin is assumed to be absent. Energies have no zero-point or thermal term, unless they say so.", "cells": "The film is modelled by 5 periodic cells, with no surface, which were chosen from 12 for a low energy and a wide gap. Each was built from chosen groups, with no dangling bond, by Wooten, Winer and Weaire's bond switching on our own rough springs, at a chosen 1.12 g/cm³ and around a pore about 1 nm wide, so its chemistry is assumed, and a deposited film has more defects. The learned potential PET-MAD-S 1.6 then relaxed each, with or without a brief anneal, and kept whichever of 50 or more local disturbances lowered it, and r²SCAN+rVV10 relaxed it to zero stress. This case tried 5 of them, with their atoms relaxed again in VASP.", "check_against_measurements": "This case has no verdict of its own. r²SCAN+rVV10's medians, with zero-point energy, were compared with measurements by marks that were set beforehand. For He, Ne, H₂, O₂, Ar and N₂ in plain, melt-quenched amorphous SiO₂ they're 0.07 eV from silica glass's heats of solution on average, and five bind too strongly. That passes the mark of 0.1 eV, but is 64% of their mean size, so it shows little more than that they're small. SiO₂ of ordinary density that was built by bond switching does the same.", "known_errors": "These are in r²SCAN+rVV10, with percentages of the values' mean size. A case's cells scatter by 0.12 eV (33%) on average, as a standard deviation, so a median of five is itself rough. In cells of 22 films, nearly all of light elements, eight k-points, relaxing at the final settings, or single points in a second code (our DFT code) each moved the value by at most 0.006 eV (under 2%) on average, as did eight copies of the cell with one molecule, in the learned potential. A harder search from another seed found a site more than 0.05 eV lower in 1 of 30 cells, by 0.38 eV (57% of that one).", "film_alone": {"atoms_in_a_cell": {"Si": 27, "C": 18, "O": 45, "H": 54}, "density_g_per_cm3": 1.32, "median_gap_at_Γ_eV": {"r²SCAN+rVV10": 6.24, "rev-vdW-DF2": 5.26, "PBE0-D3(BJ)": 7.77, "r²SCAN": 6.38}}, "definitions": "A cell's energy of solution is that of moving one molecule or atom from the vacuum to the lowest site found in that cell, and is negative where it binds. The gas has to stay whole, with no new covalent bond, though it may bind to a metal's ion, and H₂O, NH₃, HF and H₂ to any cation. The potential relaxed it from dozens of starts in each cell, and r²SCAN+rVV10 from the lowest few of those. A real film also has rare sites that cells so small lack, which could hold the first of a gas more tightly. The gas's vibrations are harmonic, with the film held. One whose force constant is negative or under 0.05 eV/Å² is listed as soft, and is raised to that wherever it's used. The film's strain energy is that of its atoms as they stand, with the gas taken away, minus the relaxed film's. Two of the film's atoms count as bonded up to 0.33 Å beyond their covalent radii's sum, but not a metal to a metal, Si or Ge, nor two cations that only share an edge. A bond is listed as broken or made only if their distance also changes by more than 0.5 Å.", "cells_with_a_value": 5, "median_energy_of_solution_eV": {"r²SCAN+rVV10": -0.03, "rev-vdW-DF2": -0.04, "PBE0-D3(BJ)": -0.04, "r²SCAN": 0.0}, "methods_with_dispersion_agree": {"on_the_sign": true, "spread_eV": 0.01}, "r²SCAN+rVV10's_median_with_the_gas's_zero-point_energy_eV": -0.01, "by_cell": {"cell 1": {"energy_above_the_free_gas_eV": {"r²SCAN+rVV10": -0.03, "rev-vdW-DF2": -0.04, "PBE0-D3(BJ)": -0.04, "r²SCAN": 0.01}, "r²SCAN+rVV10": {"zero-point_energy_above_the_free_gas's_eV": 0.02, "gas's_wavenumbers_per_cm": [60, 100, 120], "nearest_contacts_Å": "He···H 2.83, He···H 2.83, He···O 2.99, He···O 3.08, He···O 3.12, He···O 3.14", "gas's_Bader_charge": -0.01, "from_its_centre_to_the_untouched_film's_nearest_atom_Å": 2.83, "film's_largest_move_Å": "H 0.10", "film's_strain_energy_eV": 0.0, "film's_bonds_changed": "none", "film's_atoms_within_4_Å_of_that_centre": "H -2.60 0.20 -1.10; H -1.45 2.29 0.82; O 1.89 1.73 1.55; O -0.46 -1.28 -2.76; O 1.01 -2.80 0.91; O -0.30 1.36 -2.82; O 2.14 -0.83 2.16; O 2.09 -1.26 -2.11; Si -1.25 0.08 -3.14; Si 0.87 -2.18 -2.63; C -2.81 0.18 -2.17; Si 2.45 -2.23 1.40; Si 2.26 0.67 2.72; O 2.16 2.10 -2.25; C -2.39 2.85 0.71; O 0.57 -3.40 -1.62; H -2.85 2.57 -0.24; O 3.71 0.47 -0.92; H -1.97 -3.31 0.21; O 0.94 3.75 0.18; Si 3.49 -1.10 -1.29; O 3.40 -1.95 0.09; Si 0.38 -3.92 -0.09; Si 0.79 2.52 -2.99; Si 2.25 3.17 0.94"}}, "cell 2": {"energy_above_the_free_gas_eV": {"r²SCAN+rVV10": -0.02, "rev-vdW-DF2": -0.04, "PBE0-D3(BJ)": -0.03, "r²SCAN": 0.0}, "r²SCAN+rVV10": {"zero-point_energy_above_the_free_gas's_eV": 0.01, "gas's_wavenumbers_per_cm": ["soft", "soft", "soft"], "nearest_contacts_Å": "He···O 3.29, He···H 3.37, He···H 3.39, He···H 3.41, He···O 3.43, He···H 3.44", "gas's_Bader_charge": 0.0, "from_its_centre_to_the_untouched_film's_nearest_atom_Å": 3.29, "film's_largest_move_Å": "H 0.05", "film's_strain_energy_eV": 0.0, "film's_bonds_changed": "none", "film's_atoms_within_4_Å_of_that_centre": "O 0.82 2.60 1.84; H 1.59 1.99 -2.21; H -0.48 -2.34 -2.40; H -3.05 -0.15 1.52; O 2.77 2.01 0.18; H -1.96 2.79 0.46; H -2.37 -1.76 1.81; H 2.14 -2.11 2.06; O 2.26 -0.98 -2.83; Si 2.03 3.23 0.95; C -3.26 -1.13 1.96"}}, "cell 3": {"energy_above_the_free_gas_eV": {"r²SCAN+rVV10": -0.03, "rev-vdW-DF2": -0.04, "PBE0-D3(BJ)": -0.04, "r²SCAN": 0.0}, "r²SCAN+rVV10": {"zero-point_energy_above_the_free_gas's_eV": 0.01, "gas's_wavenumbers_per_cm": ["soft", "soft", 110], "nearest_contacts_Å": "He···H 2.75, He···H 2.83, He···O 3.05, He···H 3.08, He···O 3.15, He···O 3.19", "gas's_Bader_charge": -0.01, "from_its_centre_to_the_untouched_film's_nearest_atom_Å": 2.72, "film's_largest_move_Å": "H 0.03", "film's_strain_energy_eV": 0.0, "film's_bonds_changed": "none", "film's_atoms_within_4_Å_of_that_centre": "H 1.13 -2.40 -0.73; H 1.29 1.96 1.58; O -0.01 2.77 -1.27; H -2.08 -1.03 2.03; O -1.93 2.44 0.52; O -1.94 -2.31 -1.05; Si -1.61 2.77 -1.03; O -2.27 1.64 -1.97; H 1.74 0.85 2.89; H 3.00 -0.95 -1.53; H -0.73 -1.49 3.09; C 0.73 -3.29 -1.20; H -0.63 1.70 3.13; C 1.96 1.83 2.44; C -1.77 -1.71 2.83; Si -1.00 -3.58 -0.65; H 0.78 -3.16 -2.29"}}, "cell 4": {"energy_above_the_free_gas_eV": {"r²SCAN+rVV10": -0.02, "rev-vdW-DF2": -0.04, "PBE0-D3(BJ)": -0.03, "r²SCAN": 0.0}, "r²SCAN+rVV10": {"zero-point_energy_above_the_free_gas's_eV": 0.01, "gas's_wavenumbers_per_cm": ["soft", "soft", 60], "nearest_contacts_Å": "He···H 2.80, He···H 3.07, He···H 3.20, He···O 3.27, He···H 3.33, He···H 3.36", "gas's_Bader_charge": 0.0, "from_its_centre_to_the_untouched_film's_nearest_atom_Å": 2.78, "film's_largest_move_Å": "H 0.04", "film's_strain_energy_eV": 0.0, "film's_bonds_changed": "none", "film's_atoms_within_4_Å_of_that_centre": "H 1.77 -1.35 1.70; H 2.19 0.28 -2.13; H 0.76 -0.07 -3.11; O -0.61 -3.12 0.77; H 3.12 -1.14 -0.10; H -3.12 1.26 0.04; O -1.04 -1.59 2.87; C 1.86 -0.11 -3.09; C 1.65 -2.28 2.27; Si -0.11 -2.80 2.28; H 2.55 2.53 -0.43; H 1.93 1.69 2.56; H -3.49 -0.11 -1.02; H 1.18 3.65 -0.59; C -3.91 0.59 -0.28"}}, "cell 5": {"energy_above_the_free_gas_eV": {"r²SCAN+rVV10": -0.03, "rev-vdW-DF2": -0.04, "PBE0-D3(BJ)": -0.04, "r²SCAN": 0.0}, "r²SCAN+rVV10": {"zero-point_energy_above_the_free_gas's_eV": 0.01, "gas's_wavenumbers_per_cm": ["soft", "soft", 90], "nearest_contacts_Å": "He···H 2.78, He···H 3.07, He···O 3.14, He···O 3.23, He···H 3.23, He···O 3.41", "gas's_Bader_charge": -0.01, "from_its_centre_to_the_untouched_film's_nearest_atom_Å": 2.74, "film's_largest_move_Å": "H 0.05", "film's_strain_energy_eV": 0.0, "film's_bonds_changed": "none", "film's_atoms_within_4_Å_of_that_centre": "H -1.66 2.20 -0.37; H -1.33 -0.46 2.73; O 2.80 -1.05 -0.97; O -1.04 -1.32 -2.76; H -2.86 1.10 -1.03; O 2.17 -2.28 1.30; O 1.36 -0.38 -3.11; O -0.65 1.30 -3.10; C -2.46 2.11 -1.11; H 0.15 -1.30 3.23; Si -0.18 -0.18 -3.52; H -0.50 3.43 0.92; H 3.29 0.61 1.59; Si 3.38 -1.56 0.46; C -0.89 -1.09 3.52; Si 2.55 -1.33 -2.56"}}}, "run_times": ["r²SCAN+rVV10 relaxation and vibrations of the free gas, in VASP (1 atoms): 45 s on 16 vCPUs (AMD EPYC).", "single points in r²SCAN+rVV10, then rev-vdW-DF2, then r²SCAN, then PBE0-D3(BJ), in VASP, 16 runs (1 to 145 atoms): 185 to 2,462 s each on 16 vCPUs (AMD EPYC, Intel Xeon).", "r²SCAN+rVV10 relaxation of the film alone, in VASP, 5 runs (144 atoms): 348 to 709 s each on 16 vCPUs (AMD EPYC, Intel Xeon).", "the search for sites and paths with the learned potential PET-MAD-S 1.6, 5 runs (145 atoms): 1,040 to 1,682 s each on 16 vCPUs (AMD EPYC, Intel Xeon).", "r²SCAN+rVV10 relaxation of the gas at a site, in VASP, 20 runs (145 atoms): 217 to 885 s each on 16 vCPUs (AMD EPYC, Intel Xeon).", "r²SCAN+rVV10 search for the saddle at a top, in VASP, 54 runs (145 atoms): 409 to 1,670 s each on 16 vCPUs (AMD EPYC, Intel Xeon).", "r²SCAN+rVV10 relaxations from both sides of the highest top, in VASP, 5 runs (145 atoms): 875 to 1,501 s each on 16 vCPUs (AMD EPYC).", "single points in r²SCAN+rVV10, in VASP, 10 runs (144 atoms): 313 to 808 s each on 16 vCPUs (AMD EPYC, Intel Xeon).", "r²SCAN+rVV10 vibrations of the gas in the held film, in VASP, 10 runs (145 atoms): 350 to 530 s each on 16 vCPUs (AMD EPYC)."]}